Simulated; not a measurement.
{"formula": "Ni(OH)2", "space_group": "P-3m1", "property": "magnetic ground state among collinear orders", "method": {"name": "r²SCAN+U+rVV10 (U = 2.4 eV on Ni)", "program": "dft", "known_error": "On oxides and halides with a U in our tests, it told rightly whether a magnet has a net moment or is an antiferromagnet in 158 of 184, missed measured ordered moments by 0.3 μB on average, and gave an order to 10 of 11 that really have none. Its competing phases and elements may have used one too. Put on one zero, their energies agreed within 0.13 meV per atom in nine of ten, but about one magnetic run in fifty ended in another state."}, "notes": ["The moments are spins alone, and a site's is that within a sphere whose radius is about 0.4 of its atom's shortest bond.", "In our tests on oxides of divalent Mn or Ni, the gap in r²SCAN with a U was mostly too narrow, by up to 1.8 eV."], "caution": "Some of these results are doubtful; see the notes after them.", "structure": {"cell": {"a": 3.124, "c": 4.474}, "sites": [["Ni", "1a", 0, 0, 0], ["O", "2d", "1/3", "2/3", 0.2267], ["H", "2d", "1/3", "2/3", 0.4421]], "relaxed_in": "r²SCAN+U+rVV10 (U = 2.4 eV on Ni)", "starting_structure": "a calculated one from the Materials Project"}, "values": {"magnetic_order": "antiferromagnetic", "kind_of_order_is_decided_in_this_method": true, "net_moment_μB_per_formula_unit": 0.0, "site_moments_μB": {"Ni": [1.72, -1.72], "O": [0.05, -0.05]}, "list_of_orders": [{"order": "the ground state's order (spins opposed in none of the Ni–Ni pairs at 3.12 Å, all at 4.47 Å, none at 5.41 Å and all at 5.46 Å)", "energy_meV_per_magnetic_atom": -1.3}, {"order": "parallel spins", "energy_meV_per_magnetic_atom": 0}, {"order": "spins opposed in 2/3 of the Ni–Ni pairs at 3.12 Å, all at 4.47 Å, 1/3 at 5.41 Å and 1/3 at 5.46 Å", "energy_meV_per_magnetic_atom": 2.5}, {"order": "spins opposed in 2/3 of the Ni–Ni pairs at 3.12 Å, none at 4.47 Å, 1/3 at 5.41 Å and 2/3 at 5.46 Å", "energy_meV_per_magnetic_atom": 3.2}]}, "measured": ["The measured magnetic order is antiferromagnetic, with ferromagnetic layers, at 2.1 K, by magnetometry (Wang et al., Nature Communications, 2020).", "A real order can be non-collinear, or repeat over a longer distance than any of the few arrangements that are calculated."], "ground_state": {"method": "r²SCAN+U+rVV10", "program": "dft", "energy_above_hull_meV_per_atom": 0}, "notes_on_the_results": {"notes": ["By their coarse meshes of k-points, the list's energies can be several meV off.", "Spins are parallel out to 3.12 Å, and opposed in all of the Ni–Ni pairs at 4.47 Å and in none at 5.41 Å. The spins form alternating (001) layers, 4.5 Å apart.", "This is the lowest state found from seven collinear starts. The list's distances and energies, per Ni, are from rougher runs with fewer k-points, on the structure relaxed from parallel spins. With the full k-points, and relaxed only where that promised a gain, this state lies 1.3 meV per Ni below parallel spins. Relaxing this order promised next to no gain, so its structure is the one to which the parallel start relaxed. The list leaves out further states, from +4.0 up."]}}